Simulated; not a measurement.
{"formula": "Li2ZnGeO4", "space_group": "Pc", "property": "large polarons", "method": {"name": "r²SCAN, by Fröhlich's model and Feynman's solution of it, from the band masses, the Born charges and the vibrations at Γ", "program": "dft", "known_error": "In our tests on six simple semiconductors and halides, the electrons' coupling lay within 20% of the value that follows from measurements in five (listed by Devreese, arXiv:cond-mat/0004497) and was half of it in CuCl (whose measured phonon we took from memory), and holes, edges of d or f bands and compounds of Pb, Bi or Po weren't tested."}, "notes": ["Masses are in electron masses, at the polar phonons' energy from each band edge, and α is the Fröhlich coupling. The model leaves out short-range forces, which can trap a carrier whatever its α.", "Here k is in the reciprocal vectors of the cell that is given.", "The remaining notes are on the crystal's structure and ground state.", "The gap in r²SCAN is typically 20 to 30% too narrow, by our tests."], "values": {"electron_frohlich_coupling": 1.51, "electron_polaron_binding_meV": 121, "electron_polaron_mass_m_e": 0.57, "hole_frohlich_coupling": null, "hole_polaron_binding_meV": null, "hole_polaron_mass_m_e": null, "mean_longitudinal_polar_phonon_meV": 78}, "structure": {"cell": {"a": 5.028, "b": 5.421, "c": 8.069, "beta": 128.33}, "sites": [["Li", "2a", 0, 0.164, 0], ["Li", "2a", 0.2512, 0.3282, 0.7515], ["Zn", "2a", 0.7462, 0.3343, 0.2477], ["Ge", "2a", 0.4946, 0.1682, 0.5003], ["O", "2a", 0.1436, 0.1751, 0.4997], ["O", "2a", 0.3778, 0.3221, 0.2711], ["O", "2a", 0.6083, 0.1386, 0.0005], ["O", "2a", 0.8375, 0.3211, 0.7289]], "relaxed_in": "r²SCAN", "starting_structure": "a calculated one from the Materials Project"}, "ground_state": {"method": "r²SCAN", "program": "dft", "energy_above_hull_meV_per_atom": 0, "magnetic_order": "none"}, "notes_on_the_results": {"notes": ["ε∞ is 3.09 and ε₀ is 6.60, and 1/ε∞ − 1/ε₀, as a mean over directions, is 0.172. The longitudinal polar modes that screen most lie between 61 and 100 meV.", "Electrons, at Γ: the conductivity mass is 0.43, and α uses ⟨√m⟩² = 0.43. Summed over the polar modes, α is 1.51, and with a mean phonon of 78 meV the length √(ħ/2mω) is 10.6 Å. The polaron is bound by 121 meV, and its mass is 0.57.", "Holes, at Γ: the conductivity mass is 3.5, and α uses ⟨√m⟩² = 3.9, over 2 bands. Summed over the polar modes, α is 4.52, and with a mean phonon of 78 meV the length √(ħ/2mω) is 3.5 Å. The polaron is bound by 378 meV, and its mass is 13. The bands' mixing, which is left out, would make the polaron heavier. By direction and band, the masses run from about 2.1 to 9.9 or more, so one mass stands for them only roughly. So heavy a carrier, with so short a length, may really be a small polaron, which this model doesn't describe. None of these numbers for the holes counts as a value, since in r²SCAN another valley at the zone-boundary point k = (0, 0.5, 0), or a flat stretch of the band, lies within 0.05 eV of their edge, and the model leaves that out."]}, "run_times": {"this_property": ["r²SCAN DFPT Γ-point phonons, permittivity and Born charges with their ground state (16 atoms, 54 k-points, further k-points of its own for the field's response): 2.0 min on 4 vCPUs (Intel Xeon 6975P-C).", "r²SCAN single point with band energies (16 atoms, 54 k-points, bands at 105 k-points): 14 s on 16 vCPUs (Intel Xeon).", "r²SCAN single point with band energies, 3 runs (16 atoms, 54 k-points, bands at 5 k-points): 14 to 26 s each on 4 vCPUs (Intel Xeon), summing to 55 s.", "Together these used 15 vCPU-minutes."]}}